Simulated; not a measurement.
{"formula": "La5ScIn6", "space_group": "Immm", "property": "optical response and colour of a metal", "method": {"name": "r²SCAN", "program": "dft", "known_error": "In our tests on 21 metals, its reflectance near 633 nm missed the measured one by 4 percentage points in the median, but by 19 to 28 in copper, TiN and AuAl₂, and in an earlier test by 38 in VN."}, "notes": ["The spectrum is that of independent particles, without local fields or spin–orbit coupling. The free electrons' damping isn't calculated, but taken as 0.1 eV. The transitions between bands are smeared by 0.1 eV, and their lifetimes, which would smooth peaks and dips, are left out.", "A reflectance is a flat surface's at normal incidence, and the colour is that of its mirror reflection in daylight. They and ε are means over polarisations. The film is free-standing and has that mean ε, and the sunlight is AM1.5G. The sphere is far smaller than the wavelength, and a value for a range is a mean over photon energy.", "r²SCAN misplaces the f levels of La, so the transitions from or to them are unreliable.", "The lowest plasmon is taken as the first energy at which ε₁ rises through zero with an ε₂ under 2, or under 5 if that zero is sharp. The strongest peak of energy loss can lie far higher. Over 8 eV ε₁ often grazes zero, so the plasmon can be many eV wide, and another zero could have counted. Its energy hasn't been tested against measurement."], "values": {"unscreened_plasma_energy_of_free_electrons_eV": 2.64, "least_unscreened_plasma_energy_over_polarisations_eV": 2.23, "polarisation_of_plasmon_and_onset": "along a", "lowest_plasmon_eV": 11.72, "interband_onset_eV": null, "reflectance_percent": {"450 nm": 57, "550 nm": 61, "633 nm": 58, "650 nm": 58}, "permittivity_at_633_nm": {"ε1": -2.5, "ε2": 23}, "interband_ε2": {"0.5 eV": 33, "0.75 eV": 46, "1 eV": 46, "1.25 eV": 38, "1.5 eV": 30, "2 eV": 23, "3 eV": 11, "5 eV": 6.0}, "plasmonic_quality_−ε1/ε2_at_633_nm": 0.11, "colour_CIELAB": {"L*": 82, "a*": -3, "b*": 3, "C*": 4}, "sunlight_absorbed_by_an_opaque_piece_percent": 40, "daylight_through_a_10_nm_film_percent": 21, "width_of_hyperbolic_range_eV": 0.0, "absorption_of_a_small_sphere_in_water_um2_per_um3": {"400 to 700 nm": 17, "700 to 1350 nm": 4.3}, "mean_interband_ε2_from_800_to_2500_nm": 40}, "structure": {"cell": {"a": 5.515, "b": 7.718, "c": 16.55}, "sites": [["La", "2a", 0, 0, 0], ["La", "4i", 0, 0, 0.3177], ["La", "4j", 0.5, 0, 0.1606], ["Sc", "2d", 0.5, 0, 0.5], ["In", "4h", 0, 0.2127, 0.5], ["In", "8l", 0, 0.2723, 0.1554]], "relaxed_in": "r²SCAN", "starting_structure": "a calculated one from the Alexandria database"}, "ground_state": {"method": "r²SCAN", "program": "dft", "energy_above_hull_meV_per_atom": 36, "magnetic_order": "none"}, "notes_on_the_results": {"notes": ["The free electrons' plasma energy is 2.64 eV (3.1 along a, 2.2 along b and 2.5 along c). The plasmon is given for light polarised along a, where the crystal conducts best. That polarisation's ε₁ first rises through zero at 0.44 eV, but with an ε₂ of 43 that is too damped to count as a plasmon. The lowest zero that is sharp, or has little loss, is the plasmon at 11.72 eV.", "Up to 8 eV, the mean ε₂ of the transitions between bands has a local peak of 47 at 0.9 eV. For light polarised along a, the ε₂ of the transitions between bands is already over 1 at 0.3 eV, the lowest energy that is looked at, so no onset is given. A clear window, in which it stays under 1 just above the plasmon, is looked for only where the plasmon lies under 5 eV.", "At 633 nm, depending on the polarisation, it reflects 60% along a, 57% along b and 57% along c, a contrast of 3 points.", "The absorption of a small sphere of it in water has no strong, clear peak between 0.5 and 5 eV, but rises to 83 μm² per μm³ by 5 eV. The sphere's plasmon needs ε₁ near −3.5 and a small ε₂.", "From 1.22 eV to 1.43 eV, ε₁ is negative for one polarisation and positive for another, and that is the widest of several such stretches. But to count as hyperbolic it has to be larger in size than ε₂ in both, and no such range is 0.05 eV wide. Within that stretch it comes nearest at 1.25 eV, where ε is −0.83 + 38i along a, 1.0 + 38i along b and 0.73 + 38i along c."]}, "run_times": {"this_property": ["r²SCAN single point with independent-particle optics (12 atoms, 200 k-points, 100-point k-mesh for the optics, 234 bands, k·p interpolation between the k-points): 2.9 min on 4 vCPUs (AMD EPYC)."]}}